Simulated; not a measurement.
{"formula": "TaCoIrCu", "space_group": "F-43m", "property": "magnetic moments under pressure", "method": {"name": "r²SCAN, from cells of slightly less and more volume with the shape and atoms relaxed, at 0 K", "program": "dft", "known_error": "In our tests of r²SCAN on three strongly magnetic metals, the net moment's fall with pressure was within 12% of the measured one in two of them, but three times too small in YFe₂, and in 29 crystals whose d ln m/d ln V was 1 or more, another meta-GGA found no magnetic order in half, and typically differed by a factor of two in the rest."}, "notes": ["The values leave out spin–orbit coupling.", "The remaining notes are on the crystal's structure and ground state.", "r²SCAN puts the magnetic metals Cr, Fe and Co too low in energy beside many of their compounds, so one that has been made can seem unstable, most of all where that element is among its competing phases.", "A non-collinear magnetic order, of which none was calculated, may be lower.", "r²SCAN can give a metal moments that are too large, or that the real one lacks, and can choose the wrong order."], "caution": "Some of these results are doubtful; see the notes after them.", "values": {"log_moment_slope_with_log_volume": 2.34, "hydrostatic_bulk_modulus_GPa": 232}, "structure": {"cell": {"a": 6.03}, "sites": [["Ta", "4a", 0, 0, 0], ["Co", "4c", 0.25, 0.25, 0.25], ["Ir", "4d", 0.75, 0.75, 0.75], ["Cu", "4b", 0.5, 0.5, 0.5]], "relaxed_in": "r²SCAN", "starting_structure": "a calculated one from the Alexandria database"}, "ground_state": {"method": "r²SCAN", "program": "dft", "energy_above_hull_meV_per_atom": 66, "magnetic_order": "antiferromagnetic"}, "notes_on_the_results": {"notes": ["With 2% less and more volume (steps of 0.02 in ln V), and the shape and atoms relaxed, in the same magnetic order, the pressure changes by +4.86 and −4.44 GPa, which is a bulk modulus of 232 GPa.", "The integral of the spin density's size, which is 0.48 μB per atom, changes by −4.80% when squeezed and by +4.54% when stretched, so d ln m/d ln V is 2.34.", "In this method a strain lowers the structure's energy, so it is mechanically unstable, and these results are for it with its symmetry kept.", "The remaining notes are on the crystal's structure and ground state.", "In its magnetic order, a distortion strains the crystal by up to 2.2%, which is averaged out in the structure that is given."]}, "run_times": {"this_property": ["r²SCAN relaxation in a fixed cell, 7 runs (8 atoms, 768 k-points, spin-polarised, 1 step): 9 to 35 s each on 16 vCPUs, summing to 2.5 min."]}}